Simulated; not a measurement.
{"material": "amorphous W₇₆B₂₄", "nominal_atomic_percent": {"B": 24.0, "W": 76.0}, "how_its_cells_were_made": "The learned potential PET-MAD-S 1.6 cooled 6 melts of about 100 atoms (starting temperature 4500 K) at 120 K/ps, with its pressure corrected to DFT's, to 45% of their starting temperature, and then to 300 K in a few ps. VASP, in r²SCAN at one k-point, without spin, then relaxed each glass's atoms and volume at 0 K. So fast a quench leaves more disorder than a real glass has, and the composition may really crystallise or unmix.", "cell": "Number 4 of 6. One cell's values scatter about the glass's.", "atoms_in_the_cell": {"B": 24, "W": 76}, "structure": {"method": "A learned potential's quench, relaxed in r²SCAN by VASP.", "cubic_cell_side_angstrom": 11.152, "positions_angstrom": {"B": [[3.22, 6.89, 5.68], [9.31, 3.98, 6.85], [8.04, 3.39, 2.37], [2.4, 10.56, 3.58], [2.95, 3.53, 9.9], [4.9, 3.67, 10.29], [6.43, 4.09, 2.5], [1.19, 0.21, 9.14], [2.79, 2.87, 4.62], [0.28, 9.79, 6.08], [8.14, 0.38, 4.29], [5.62, 0.68, 0.05], [8.86, 6.29, 3.04], [0.27, 2.51, 2.14], [6.24, 7.85, 8.99], [6.78, 6.12, 6.39], [10.84, 3.05, 6.9], [2.84, 5.45, 7.1], [8.88, 8.37, 7.23], [4.84, 0.01, 5.23], [6.38, 5.31, 7.99], [10.32, 9.13, 10.62], [8.5, 6.34, 10.21], [10.72, 8.94, 4.55]], "W": [[5.19, 5.93, 10.05], [6.31, 10.13, 9.69], [4.09, 8.51, 9.1], [1.39, 1.13, 11.13], [4.76, 6.68, 7.41], [5.53, 9.72, 1.18], [9.47, 1.85, 3.16], [8.48, 8.44, 9.37], [10.71, 7.51, 6.35], [4.31, 3.46, 2.93], [2.41, 5.84, 9.54], [10.9, 7.1, 9.56], [4.7, 2.31, 6.0], [3.82, 2.07, 0.37], [7.3, 7.9, 2.64], [9.15, 1.9, 5.81], [5.53, 7.17, 4.79], [1.23, 3.72, 0.44], [9.18, 9.73, 3.11], [4.59, 0.59, 3.14], [9.19, 10.14, 5.85], [4.06, 4.81, 5.17], [2.17, 1.6, 2.75], [5.68, 1.77, 9.05], [10.28, 0.23, 9.97], [2.76, 10.49, 1.37], [8.37, 7.54, 5.13], [2.91, 1.62, 8.46], [1.56, 4.43, 3.01], [6.69, 7.66, 11.14], [3.76, 10.89, 10.16], [6.56, 9.95, 4.37], [1.04, 8.87, 2.34], [8.37, 9.83, 0.48], [6.78, 2.3, 3.92], [6.91, 0.72, 6.23], [9.58, 7.38, 0.93], [0.57, 2.73, 9.15], [1.83, 8.65, 4.91], [9.83, 2.39, 0.44], [4.04, 8.94, 3.2], [10.13, 4.54, 2.18], [7.08, 3.71, 6.52], [7.4, 0.51, 2.02], [0.4, 2.68, 4.66], [9.16, 2.73, 8.61], [4.78, 11.0, 7.47], [6.71, 8.78, 7.04], [7.78, 1.19, 10.42], [4.45, 4.06, 8.07], [2.25, 10.12, 7.66], [1.51, 9.06, 10.32], [2.93, 6.6, 3.22], [0.26, 11.12, 4.23], [11.11, 5.09, 7.75], [9.75, 4.96, 4.98], [11.0, 6.91, 3.45], [2.62, 0.67, 5.5], [7.78, 5.31, 1.1], [7.17, 5.17, 4.19], [5.36, 6.15, 2.08], [3.43, 7.82, 0.62], [10.14, 4.79, 10.45], [10.83, 11.08, 1.48], [8.39, 0.04, 8.17], [1.31, 5.67, 5.4], [1.07, 6.4, 0.88], [3.53, 4.85, 0.76], [2.02, 3.35, 6.74], [7.24, 4.2, 9.73], [10.81, 9.48, 8.24], [1.9, 7.5, 7.58], [6.26, 2.8, 0.77], [8.64, 5.97, 7.81], [0.17, 0.84, 7.09], [4.13, 9.0, 6.06]]}}, "density": {"method": "The volume that VASP's r²SCAN gave after the learned potential's quench.", "known_error": "Against 31 measured amorphous metals it was 3% high on average, and its root-mean-square error in a change was 9%.", "g_per_cm3": 17.0}, "resistivity": {"method": "Calculated by the Kubo–Greenwood formula, in r²SCAN without spin, by our plane-wave PAW DFT code, at 500 eV on a shifted 3×3×3 mesh. The formula's delta function is broadened to a half-width of 0.1 eV at 1/e of its height. The conductivity is averaged over the axes. The structure is VASP's relaxed one, with no thermal motion, so the temperature enters only by the Fermi function. Spin–orbit coupling, localisation beyond the cell, and a real sample's impurities, voids and surfaces are left out.", "known_error": "It narrowly missed our bar on 93 measured amorphous metals with under 40% of Mn, Fe and Co. It was about 10% low on average, and the root-mean-square error of the logarithm was 26% (32% among films), against 53% for one constant. By a split made afterwards, the 71 that are based on transition metals give 21% against 28%, with 83% of clearly different pairs in the right order, where our bar is 85%. All ten that measure over 300 µΩ cm came out at 0.4 to 0.7 of that. Only one of the 93 held nitrogen, and none was a boride or phosphide of an early transition metal.", "cautions": ["Some of these results are doubtful; see the notes after them."], "at_300_k_microohm_cm": 168.0, "at_other_broadenings_microohm_cm": {"0.05 eV": 173.0, "0.2 eV": 165.0, "0.4 eV": 155.0}, "notes_on_the_results": {"cautions": ["In this cell, the program found no broadening at which the conductivity is level at 300 K.", "Among the checked alloys that were calculated at 100 to 200 µΩ cm, one constant did as well as this method (22%), so a small difference from another such alloy may not be real."]}}, "density_of_states": {"method": "Our sums over the same levels, in r²SCAN without spin, by our plane-wave PAW DFT code, each broadened by exp(−x²/s²) with s = 0.15 eV, and counting both spins.", "known_error": "It wasn't checked against measurements. A measured Sommerfeld coefficient is larger than the bare one, by the electrons' coupling to vibrations and spins.", "at_the_fermi_level_per_ev_and_atom": 0.48}, "run_times": ["r²SCAN ground state and Kubo–Greenwood sums in our DFT code (100 atoms): 147 s on 16 vCPUs (AMD EPYC)."]}